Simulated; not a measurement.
{"reaction": "[Ca(OiPr)2]2 → 2 Ca(OiPr)2", "what": "Splitting the dimer of diisopropoxocalcium, in the gas", "ligands": {"OiPr": "isopropoxo"}, "about": "Each species is calculated as one uncharged molecule in vacuum, in its lowest form found, whatever its form in a real solid, liquid or vapour. Molecules are chosen to fill series, and some have never been made.", "series": ["Splitting the dimer of M(OiPr)2, in the gas", "Splitting the dimer of CaZ2, in the gas"], "method": {"program": "The DFT code, in Gaussian basis sets, with all electrons and scalar relativity (X2C).", "structures": "Shapes, conformers and spins were searched with the learned potential OrbMol-v2. The lowest few of each spin were then relaxed in PBE0-D3(BJ), which also gave the harmonic vibrations. That used x2c-TZVPPall on C and H, and the energies' basis on other atoms.", "energies": "Single points on those structures, each with a search for lower electronic states, in x2c-TZVPPall (quadruple zeta from K on) with added diffuse functions, and with no counterpoise correction. Open shells are unrestricted, and so is a singlet where that lowers it. Each species has the spin that is lowest in ωB97M-V, which is the main method. ωB97M(2) is a double hybrid.", "thermal_terms": "An ideal gas at 1 bar, of rigid rotors with PBE0-D3(BJ)'s unscaled harmonic vibrations. The entropy of modes under about 100 cm⁻¹ is damped by Grimme's formula. Only one conformer counts, so entropies and free energies of floppy molecules are rough. All the methods share these terms, and the spin–orbit shift.", "charges_and_bond_orders": "Intrinsic charges and spin populations come from the DFT code's own form of intrinsic atomic orbitals, and bond orders are Wiberg–Mayer indices in similar orbitals.", "spin_orbit_coupling": "Only degenerate radicals' first-order lowering is counted, from their PBE0 orbitals, or for a free atom from the DFT code's built-in PBE atom."}, "check_against_measurements": "This reaction counts as unchecked, as the check had too few cases like it. On 20 measured enthalpies of splitting dimers (halides of Li, Na, K, Al, Ga, In, Sn and Fe, and Al2Me6), ωB97M-V is off by a mean of 5 kJ/mol (3.1%), and passes the marks that were set beforehand.", "check_of_the_search": "Of 139 random reactions that were searched again, with 2.5 times the effort and other random starts, 0 of 263 species and 2 of 32 saddles came out over 4 kJ/mol lower. The largest fall in a barrier was 41 kJ/mol (13%). The reaction enthalpies moved by a mean of 0.1 kJ/mol (0.04%). That leaves out 1 whose repeat hadn't ended.", "products_less_reactants": {"enthalpy_at_298_K_kJ_per_mol": {"ωB97M-V": 250.8, "PBE0-D3(BJ)": 249.7, "r²SCAN-D4": 254.5, "ωB97M(2)": 251.0}, "agreement": "The 4 values agree on its sign. They span 5 kJ/mol, or 2% of ωB97M-V's.", "its_parts_kJ_per_mol": {"ωB97M-V electronic energy": 254.3, "spin–orbit shift": 0.0, "PBE0-D3(BJ) zero-point energy": -4.1, "heating to 298 K": 0.6}, "PBE0-D3(BJ)_entropy_at_298_K_J_per_mol_K": 241, "ωB97M-V_Gibbs_energy_at_1_bar_kJ_per_mol": {"298 K": 179, "500 K": 128, "700 K": 77}, "D3(BJ)_dispersion's_part_of_PBE0's_value_kJ_per_mol": 43.6}, "ceilings_on_the_rate": {"method": "A rough ceiling, as no path was searched: the equilibrium constant, times the rate at which the two products would rejoin if every collision of hard spheres 5 Å across did so, and at most kT/h. A barrier to rejoining, a change of spin or the need to line up makes the real rate lower, perhaps by powers of ten. It's the forward rate alone, in the high-pressure limit, so a small molecule at a reactor's pressure can be far slower, and a surface far faster. The rates aren't checked against measurements, and an error of 10 kJ/mol changes one 8-fold at 300 °C. The methods share their entropies, whose error can be tenfold too, and isn't in the spread.", "200 °C": {"log10_of_the_rate_per_s": {"ωB97M-V": -5.5, "PBE0-D3(BJ)": -5.4, "r²SCAN-D4": -5.9, "ωB97M(2)": -5.5}, "spread_across_methods_in_powers_of_ten": 0.5, "in_ωB97M-V": {"set_by": "the products' parting", "ΔH_kJ_per_mol": 248, "log10_of_the_prefactor_of_exp(−ΔH/RT)_per_s": 21.9}}, "300 °C": {"log10_of_the_rate_per_s": {"ωB97M-V": -0.6, "PBE0-D3(BJ)": -0.5, "r²SCAN-D4": -1.0, "ωB97M(2)": -0.7}, "spread_across_methods_in_powers_of_ten": 0.4, "in_ωB97M-V": {"set_by": "the products' parting", "ΔH_kJ_per_mol": 247, "log10_of_the_prefactor_of_exp(−ΔH/RT)_per_s": 21.8}}, "400 °C": {"log10_of_the_rate_per_s": {"ωB97M-V": 2.8, "PBE0-D3(BJ)": 2.8, "r²SCAN-D4": 2.5, "ωB97M(2)": 2.7}, "spread_across_methods_in_powers_of_ten": 0.4, "in_ωB97M-V": {"set_by": "the products' parting", "ΔH_kJ_per_mol": 245, "log10_of_the_prefactor_of_exp(−ΔH/RT)_per_s": 21.8}}}, "species": [{"species": "[Ca(OiPr)2]2", "name": "diisopropoxocalcium dimer", "formula": "C12H28Ca2O4", "spin": "singlet", "starts_relaxed": {"by the learned potential": 88, "by DFT, until clearly higher": 3}, "in_PBE0-D3(BJ)": {"bonds_to_the_centre": [{"ligand": "OiPr", "count": 3, "binds": "bridging", "distances_Å": {"Ca–O": [2.15, 2.347]}, "sum_of_those_bonds'_orders": 0.4, "ligand's_intrinsic_charge_e": -0.89}, {"ligand": "OiPr", "count": 1, "distances_Å": {"Ca–O": 2.04}, "bond_order": 0.33, "relaxed_force_constant_N_per_m": 209, "ligand's_intrinsic_charge_e": -0.93}], "angles_degrees": {"O–Ca–O": [77, 132, 134, 136]}, "distance_between_the_centres_Å": 2.984, "bond_order_between_the_centres": 0.0, "centre's_charge_e": {"intrinsic": 1.8, "Bader": 1.62}, "dipole_moment_D": 8.73, "highest_filled_level_eV": -5.73, "orbital_gap_eV": 4.36, "zero_point_energy_kJ_per_mol": 1022.8, "entropy_at_298_K_J_per_mol_K": 738, "strongest_harmonic_infrared_bands_[cm⁻¹,km/mol]": [[1003, 217], [1191, 528], [1235, 318], [2949, 239], [3115, 252]], "atoms_Å": "Ca 0.000 0.000 0.000; C -2.019 3.489 -1.703; C -2.110 2.520 -0.528; C -1.221 2.987 0.617; O -1.766 1.233 -0.932; H -0.982 3.546 -2.059; H -2.326 4.503 -1.436; H -2.671 3.159 -2.521; H -3.153 2.527 -0.171; H -0.179 3.042 0.284; H -1.284 2.294 1.461; H -1.508 3.976 0.981; C 2.968 -0.229 -1.487; C 2.282 0.863 -2.296; C 2.185 0.456 -3.764; O 1.018 1.142 -1.784; H 2.398 -1.160 -1.556; H 3.982 -0.428 -1.843; H 3.040 0.063 -0.435; H 2.908 1.768 -2.244; H 1.701 1.248 -4.349; H 3.163 0.279 -4.217; H 1.613 -0.476 -3.856; Ca -0.832 0.672 -2.786; C 0.092 -2.146 3.575; C 0.682 -0.778 3.249; C 0.084 0.294 4.154; O 0.490 -0.463 1.925; H 0.265 -2.430 4.617; H 0.535 -2.907 2.930; H -0.987 -2.133 3.394; H 1.764 -0.828 3.476; H 0.518 1.268 3.917; H -0.996 0.354 3.989; H 0.261 0.084 5.213; C -2.707 -1.920 -2.843; C -1.587 -2.264 -1.865; C -2.147 -2.466 -0.464; O -0.613 -1.268 -1.874; H -3.468 -2.702 -2.902; H -3.213 -1.000 -2.523; H -2.304 -1.787 -3.855; H -1.140 -3.217 -2.193; H -2.877 -3.278 -0.429; H -2.645 -1.552 -0.124; H -1.347 -2.710 0.239"}}, {"species": "Ca(OiPr)2", "name": "diisopropoxocalcium", "formula": "C6H14CaO2", "spin": "singlet", "starts_relaxed": {"by the learned potential": 32, "by DFT, until clearly higher": 3}, "in_PBE0-D3(BJ)": {"bonds_to_the_centre": [{"ligand": "OiPr", "count": 2, "distances_Å": {"Ca–O": 2.025}, "bond_order": 0.35, "relaxed_force_constant_N_per_m": 234, "ligand's_intrinsic_charge_e": -0.95}], "angles_degrees": {"O–Ca–O": [169]}, "centre's_charge_e": {"intrinsic": 1.9, "Bader": 1.63}, "dipole_moment_D": 0.7, "highest_filled_level_eV": -6.55, "orbital_gap_eV": 5.25, "zero_point_energy_kJ_per_mol": 509.3, "entropy_at_298_K_J_per_mol_K": 489, "strongest_harmonic_infrared_bands_[cm⁻¹,km/mol]": [[559, 199], [1034, 249], [1215, 696], [2925, 170], [3110, 167]], "atoms_Å": "Ca 0.000 0.000 0.000; C -3.066 2.829 -0.003; C -2.681 1.810 -1.067; C -3.860 0.910 -1.407; O -1.594 1.061 -0.657; H -2.217 3.476 0.227; H -3.900 3.457 -0.326; H -3.361 2.313 0.916; H -2.420 2.372 -1.982; H -4.717 1.483 -1.771; H -3.577 0.190 -2.178; H -4.172 0.354 -0.518; C 3.755 -1.841 -0.136; C 3.000 -1.236 1.039; C 2.817 -2.260 2.151; O 1.779 -0.734 0.630; H 3.888 -1.097 -0.924; H 3.188 -2.680 -0.550; H 4.741 -2.207 0.162; H 3.620 -0.417 1.444; H 3.776 -2.638 2.515; H 2.282 -1.814 2.992; H 2.231 -3.107 1.784"}}], "notes_on_the_results": {"remarks": ["The dimer is bridged by 3 OiPr."]}, "run_times": ["search over shapes, conformers and spins, with the learned potential OrbMol-v2, 2 runs (23 to 46 atoms): 75 to 1,251 s each on 4 vCPUs (AMD EPYC).", "PBE0-D3(BJ) relaxations and vibrations, in the DFT code (46 atoms): 1,344 s on 32 vCPUs (Intel Xeon).", "single points in four functionals, with PBE0's charges and bond orders, in the DFT code (46 atoms): 500 s on 32 vCPUs (Intel Xeon).", "PBE0-D3(BJ) relaxations and vibrations, in the DFT code (23 atoms): 292 s on 8 vCPUs (AMD EPYC).", "single points in four functionals, with PBE0's charges and bond orders, in the DFT code (23 atoms): 167 s on 8 vCPUs (AMD EPYC)."]}